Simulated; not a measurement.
{"material": "amorphous SiO₂/largely crystalline HfO₂ with an oxide layer of 50% Gd and 50% Nb", "family": "dipole layers between amorphous silica and largely crystalline hafnia", "design": {"dopant": "Nb", "codopant": "Gd", "share": 50}, "added_cations_1e14_per_cm2": {"Gd": 3.63, "Nb": 3.63}, "method": "Learned potentials made this structure. NEP89 quenched the two films, and PET-MAD relaxed them, and then, with every mass set to 25 u, melted the middle of the stack at 5000 K, held it at 3200 K for 4.5 ps, cooled it to 1400 K in 9 ps and then to 100 K, and relaxed it. r²SCAN in VASP at 420 eV (PAW, Γ point, dipole correction) then relaxed it for up to 12 steps, towards 0.12 eV/Å. Atoms tagged 0 stayed where the potentials put them, and those tagged 2 moved as one body. A threshold shift is the vacuum step of a blank, which is the same stack with a layer of HfO₂, less this stack's. The learned potential is poor for open 4f shells, so it melted Y in place of Gd, and only the DFT relaxation tells the two apart. There Gd is trivalent, with its 4f electrons held in the core, so their levels are left out of the gap. Our DFT code has no PAW file of Eu, Gd or Yb with 4f in the core, so VASP calculated these cells. The undoped ones are our DFT code's.", "check_against_measurements": "This method missed its check: for six elements, differences between mean shifts were 0.32 V off, where 0.25 was allowed and predicting no change gives 0.44. That supports a large change's direction, and not its size. The other quantities are unchecked. Measured with Gd alone, in other stacks: about −0.35 V from a cap of unknown dose, though +0.11 V without the gate's silicon overlayer (Caraveo-Frescas et al., Applied Physics Letters, 2012). No measured shift was compared for Nb.", "limits": "There is no silicon channel, gate metal or fixed charge, and the layer was put at the interface by hand. The potentials have no explicit long-range electrostatics. PET-MAD's energies favour large dipoles more than r²SCAN's do, so it probably exaggerates differences between layers. The slab's free faces can set its gap. The melt's height is fixed by an assumed volume for each oxide, which the added thickness mostly repeats.", "note": "This is one small glass. Its step scatters from glass to glass by 0.6 to 1.2 V, depending on the layer, so only the mean of many is a prediction. A state's shares are of its weight inside VASP's PAW spheres, and another division would give other shares.", "zero_of_the_shifts": "The blank only adds HfO₂ to HfO₂, which should shift nothing, yet its vacuum step lies 0.26 ± 0.05 V from that of the stack with no layer, for an unknown cause. So the zero of these shifts is unsure by about that much, and those from the blank were mostly more negative than the measured ones. This layer's mean shift is negative from the blank and positive from the stack with no layer, so the calculation doesn't show which way it moves a threshold.", "threshold_shift_of_all_cells_V": {"mean": -0.213, "standard_error": 0.074, "cells": 127, "mean_from_the_stack_with_no_layer": 0.05}, "r2SCAN": {"vacuum_step_hafnia_less_silica_eV": -2.033, "slab_gap_eV": 3.188, "highest_filled_state_shares": {"O": 0.95, "Si": 0.0, "Hf": 0.0, "Nb": 0.01, "Gd": 0.04}, "lowest_empty_state_shares": {"O": 0.16, "Si": 0.0, "Hf": 0.09, "Nb": 0.74, "Gd": 0.01}, "threshold_shift_V": 0.211, "largest_force_left_eV_per_angstrom": 0.121, "dopants": {"Gd": {"effective_coordination_number": 5.05, "oxygen_bond_angstrom": 2.284, "share_of_its_oxygens_on_Si": 0.37, "share_of_its_oxygens_on_Hf": 0.37}, "Nb": {"effective_coordination_number": 4.46, "oxygen_bond_angstrom": 1.934, "share_of_its_oxygens_on_Si": 0.29, "share_of_its_oxygens_on_Hf": 0.52}}, "Si_O_Si_bridges": 44, "oxygens_on_one_Si": 9, "O_O_bonds": 0}, "structure_from_the_learned_potentials": {"cell_angstrom": [10.5, 10.5, 30.0], "elements": "O O Si O O O O O O Si Si Si Si O O Si O Si O O O Si Si O O Si O O Si O O O O Si O Si Si O O Si O O O O O O O O Si O O O Si O O O O Si Si Si Si O Si Si O O O O O Si O O Hf O O Hf O Hf Hf O O O Hf Hf O O Hf O Hf O Hf O O O Hf O Hf O O O O O Hf O O O O O O O O O O O O O O O O Hf O O Hf Hf O O O Hf O O Hf Hf O O O Hf O O Hf Hf O Hf Hf Hf O O O Nb O Nb Gd O Gd O Gd O O Gd O O O O Nb O Nb O O O", "tags": "110010010100100011101110111010101001111001101001011001010110000100111010212121212121211122222212111112212222111211112111111211222211222212212122111111111111111111111111", "positions_angstrom": [[1.382, 2.07, 10.644], [4.256, 8.531, 10.084], [0.344, 5.976, 6.405], [9.718, 9.804, 5.594], [3.216, 4.609, 10.039], [4.152, 6.838, 8.092], [7.251, 0.693, 5.478], [6.53, 5.315, 14.037], [0.529, 8.757, 7.712], [7.002, 0.196, 11.539], [0.458, 9.596, 9.084], [3.5, 6.407, 6.665], [6.784, 3.823, 14.645], [6.832, 5.11, 6.955], [0.654, 3.058, 8.137], [5.507, 4.121, 6.824], [6.872, 10.434, 9.939], [5.504, 6.037, 12.998], [7.715, 5.604, 9.277], [6.113, 8.684, 8.098], [2.996, 2.238, 8.683], [4.048, 3.271, 9.437], [7.626, 5.702, 10.879], [4.323, 5.068, 6.208], [8.066, 9.533, 12.014], [9.119, 8.504, 11.345], [1.948, 5.967, 14.729], [5.189, 3.599, 8.332], [1.437, 1.97, 9.022], [5.562, 2.706, 5.952], [7.198, 3.961, 16.179], [8.28, 10.356, 7.681], [8.113, 3.245, 13.886], [6.818, 10.139, 8.364], [4.544, 0.043, 5.562], [0.901, 3.238, 11.631], [2.073, 5.509, 10.768], [2.106, 7.01, 10.224], [9.659, 9.108, 9.932], [5.759, 1.071, 6.115], [3.595, 9.379, 7.712], [9.661, 5.964, 14.175], [7.718, 1.667, 11.773], [9.48, 6.137, 7.335], [0.709, 4.6, 10.73], [8.721, 3.647, 7.685], [3.735, 7.748, 5.703], [1.756, 9.473, 10.043], [0.486, 8.895, 6.078], [10.078, 2.767, 12.373], [6.13, 5.904, 11.489], [1.92, 6.02, 6.883], [4.563, 8.34, 8.516], [8.488, 7.021, 11.232], [1.916, 9.595, 5.633], [1.958, 5.886, 12.425], [0.292, 7.362, 5.509], [2.761, 8.438, 10.74], [2.661, 4.832, 13.647], [8.717, 0.44, 6.21], [3.476, 9.358, 6.084], [0.119, 4.393, 5.926], [10.071, 3.192, 6.92], [8.475, 2.974, 12.334], [9.642, 1.796, 6.208], [0.574, 0.648, 8.708], [2.92, 8.732, 12.307], [10.406, 8.25, 12.312], [4.724, 2.58, 10.686], [8.234, 5.179, 7.822], [5.598, 0.182, 12.337], [5.866, 0.78, 7.711], [6.715, 5.817, 22.995], [3.098, 8.451, 15.122], [4.966, 6.93, 22.704], [1.91, 7.285, 16.454], [6.714, 4.444, 24.468], [5.054, 4.028, 20.397], [1.468, 3.153, 24.096], [10.265, 3.0, 20.692], [3.217, 4.444, 24.466], [6.693, 0.061, 20.605], [8.467, 8.404, 24.091], [3.182, 1.56, 19.01], [1.469, 9.659, 22.509], [3.581, 0.567, 14.072], [8.49, 4.145, 20.388], [8.587, 2.731, 18.76], [3.215, 5.817, 22.993], [3.216, 9.694, 24.467], [10.216, 0.57, 22.991], [10.216, 4.447, 24.468], [3.217, 2.003, 24.522], [6.717, 7.253, 24.52], [1.538, 9.404, 20.254], [1.468, 4.408, 22.512], [10.222, 6.811, 19.119], [10.027, 5.567, 20.847], [6.781, 7.027, 17.118], [3.723, 7.644, 17.448], [5.724, 8.043, 19.41], [8.465, 4.408, 22.513], [8.467, 3.153, 24.095], [2.616, 5.357, 17.232], [10.216, 2.005, 24.52], [3.216, 7.253, 24.518], [4.966, 1.682, 22.705], [10.216, 7.256, 24.519], [4.312, 10.321, 18.639], [6.4, 0.631, 17.3], [8.279, 7.808, 19.358], [8.465, 9.658, 22.507], [1.408, 0.365, 18.857], [5.058, 5.457, 18.892], [1.444, 8.039, 18.547], [3.174, 0.311, 20.861], [8.466, 6.933, 22.704], [3.149, 2.054, 16.995], [6.809, 5.525, 20.791], [6.94, 1.518, 18.967], [3.216, 2.98, 20.52], [6.824, 2.959, 20.635], [10.273, 1.606, 19.24], [6.716, 0.568, 22.995], [10.262, 0.331, 20.876], [5.08, 2.478, 18.929], [10.216, 9.696, 24.461], [1.468, 8.404, 24.092], [4.966, 9.655, 22.51], [1.468, 1.685, 22.704], [8.642, 9.478, 20.406], [1.517, 4.114, 20.48], [4.967, 4.406, 22.51], [6.717, 2.003, 24.521], [6.717, 9.694, 24.466], [4.967, 8.401, 24.094], [3.214, 8.203, 20.477], [8.466, 1.684, 22.704], [3.216, 0.568, 22.996], [3.241, 6.636, 19.137], [1.466, 6.933, 22.703], [4.792, 9.522, 20.402], [10.215, 5.819, 22.996], [4.967, 3.152, 24.093], [5.466, 9.738, 15.198], [8.727, 0.221, 18.869], [10.467, 6.518, 17.117], [0.495, 7.05, 13.668], [5.197, 7.558, 13.388], [4.137, 9.203, 13.847], [4.305, 2.06, 12.636], [0.592, 8.162, 15.091], [4.916, 1.314, 15.811], [10.364, 8.334, 20.555], [5.496, 8.888, 17.143], [0.308, 3.642, 16.22], [1.41, 2.93, 18.676], [9.109, 5.042, 16.202], [5.594, 2.755, 14.33], [8.19, 4.305, 11.465], [8.483, 5.384, 18.656], [1.445, 5.684, 19.33], [2.083, 3.676, 16.616], [2.942, 3.738, 14.931], [6.803, 6.498, 18.848], [3.365, 5.456, 20.892], [4.195, 5.044, 13.098], [2.143, 3.458, 12.691]]}, "structure_after_r2SCAN": {"cell_angstrom": [10.5, 10.5, 30.0], "elements": "O O Si O O O O O O Si Si Si Si O O Si O Si O O O Si Si O O Si O O Si O O O O Si O Si Si O O Si O O O O O O O O Si O O O Si O O O O Si Si Si Si O Si Si O O O O O Si O O Hf O O Hf O Hf Hf O O O Hf Hf O O Hf O Hf O Hf O O O Hf O Hf O O O O O Hf O O O O O O O O O O O O O O O O Hf O O Hf Hf O O O Hf O O Hf Hf O O O Hf O O Hf Hf O Hf Hf Hf O O O Nb O Nb Gd O Gd O Gd O O Gd O O O O Nb O Nb O O O", "tags": "110010010100100011101110111010101001111001101001011001010110000100111010212121212121211122222212111112212222111211112111111211222211222212212122111111111111111111111111", "positions_angstrom": [[1.546, 2.065, 10.552], [4.268, 8.523, 10.092], [0.344, 5.976, 6.405], [9.718, 9.804, 5.594], [3.274, 4.51, 10.0], [4.152, 6.838, 8.092], [7.251, 0.693, 5.478], [6.643, 5.124, 14.16], [0.529, 8.757, 7.712], [7.097, 0.114, 11.545], [0.458, 9.596, 9.084], [3.5, 6.407, 6.665], [7.075, 3.646, 14.696], [6.832, 5.11, 6.955], [0.654, 3.058, 8.137], [5.507, 4.121, 6.824], [6.945, 10.403, 9.945], [5.648, 5.734, 13.01], [7.772, 5.602, 9.289], [6.113, 8.684, 8.098], [3.045, 2.182, 8.549], [4.083, 3.15, 9.416], [7.788, 5.622, 10.884], [4.323, 5.068, 6.208], [8.196, 9.499, 12.045], [9.245, 8.432, 11.419], [2.341, 5.589, 14.732], [5.189, 3.599, 8.332], [1.495, 1.95, 8.94], [5.562, 2.706, 5.952], [7.6, 3.629, 16.206], [8.28, 10.356, 7.681], [8.441, 3.254, 13.861], [6.818, 10.139, 8.364], [4.544, 0.043, 5.562], [0.996, 3.139, 11.587], [2.204, 5.432, 10.771], [2.148, 6.948, 10.271], [9.726, 9.052, 9.99], [5.759, 1.071, 6.115], [3.595, 9.379, 7.712], [10.12, 5.639, 14.051], [7.701, 1.633, 11.836], [9.48, 6.137, 7.335], [0.799, 4.576, 10.82], [8.721, 3.647, 7.685], [3.735, 7.748, 5.703], [1.771, 9.43, 10.049], [0.486, 8.895, 6.078], [10.179, 2.508, 12.216], [6.311, 5.695, 11.534], [1.92, 6.02, 6.883], [4.563, 8.34, 8.516], [8.589, 6.961, 11.281], [1.916, 9.595, 5.633], [2.315, 5.735, 12.426], [0.292, 7.362, 5.509], [2.779, 8.399, 10.754], [2.922, 4.521, 13.599], [8.717, 0.44, 6.21], [3.476, 9.358, 6.084], [0.119, 4.393, 5.926], [10.071, 3.192, 6.92], [8.619, 2.884, 12.281], [9.642, 1.796, 6.208], [0.574, 0.648, 8.708], [2.953, 8.615, 12.352], [10.505, 8.148, 12.426], [4.679, 2.406, 10.681], [8.234, 5.179, 7.822], [5.709, 0.015, 12.357], [5.866, 0.78, 7.711], [7.483, 4.899, 22.858], [3.376, 8.239, 15.251], [5.734, 6.012, 22.567], [2.417, 6.787, 16.432], [7.481, 3.526, 24.33], [5.794, 3.177, 20.26], [2.235, 2.235, 23.958], [10.998, 2.143, 20.591], [3.984, 3.526, 24.329], [7.438, -0.842, 20.498], [9.234, 7.485, 23.954], [3.924, 0.768, 18.874], [2.236, 8.74, 22.371], [3.941, 0.334, 14.239], [9.214, 3.279, 20.257], [9.309, 1.886, 18.657], [3.982, 4.899, 22.855], [3.983, 8.776, 24.33], [10.984, -0.348, 22.854], [10.984, 3.528, 24.331], [3.984, 1.085, 24.385], [7.484, 6.335, 24.383], [2.26, 8.588, 20.133], [2.235, 3.49, 22.374], [10.928, 5.997, 19.06], [10.777, 4.668, 20.724], [7.612, 6.362, 16.963], [4.372, 6.907, 17.266], [6.337, 7.153, 19.232], [9.232, 3.49, 22.375], [9.234, 2.235, 23.958], [3.21, 4.687, 17.163], [10.984, 1.087, 24.382], [3.983, 6.334, 24.38], [5.734, 0.764, 22.567], [10.984, 6.338, 24.382], [5.09, 9.546, 18.514], [7.216, -0.137, 17.173], [8.958, 6.95, 19.345], [9.232, 8.74, 22.37], [2.177, -0.4, 18.77], [5.783, 4.578, 18.708], [2.062, 7.345, 18.441], [3.938, -0.547, 20.739], [9.233, 6.014, 22.566], [3.883, 1.462, 16.924], [7.525, 4.637, 20.658], [7.701, 0.642, 18.894], [3.937, 2.151, 20.363], [7.566, 2.086, 20.524], [11.011, 0.789, 19.136], [7.483, -0.351, 22.857], [11.032, -0.531, 20.753], [5.845, 1.639, 18.804], [10.983, 8.778, 24.324], [2.235, 7.485, 23.954], [5.733, 8.737, 22.373], [2.235, 0.766, 22.567], [9.396, 8.626, 20.3], [2.233, 3.322, 20.33], [5.735, 3.488, 22.372], [7.484, 1.085, 24.383], [7.484, 8.776, 24.329], [5.734, 7.483, 23.956], [3.92, 7.376, 20.28], [9.233, 0.766, 22.566], [3.983, -0.351, 22.858], [4.04, 5.806, 18.929], [2.233, 6.015, 22.565], [5.512, 8.661, 20.254], [10.983, 4.9, 22.858], [5.735, 2.234, 23.956], [5.895, 9.26, 15.06], [9.482, -0.614, 18.789], [11.08, 5.843, 17.055], [0.861, 6.892, 13.629], [5.176, 7.206, 13.369], [4.314, 8.983, 13.86], [4.474, 1.945, 12.74], [0.967, 7.769, 15.224], [5.733, 0.837, 15.79], [11.096, 7.487, 20.477], [6.18, 8.174, 16.903], [0.855, 2.977, 16.188], [2.079, 2.175, 18.573], [9.71, 4.459, 15.996], [6.013, 2.478, 14.337], [8.401, 4.213, 11.4], [9.219, 4.552, 18.547], [2.199, 4.992, 19.311], [2.67, 3.007, 16.526], [3.332, 3.279, 14.76], [7.518, 5.655, 18.652], [4.152, 4.6, 20.741], [4.452, 4.596, 12.983], [2.166, 3.286, 12.72]]}, "run_times": ["melt and quench of 2 cells with the learned potential PET-MAD, 64 runs (168 atoms): 2,176 to 6,065 s each on 4 vCPUs (AMD EPYC, Intel Xeon).", "r²SCAN relaxation in VASP, 128 runs (168 atoms): 936 to 8,833 s each on 16 vCPUs (AMD EPYC, Intel Xeon).", "HSE06 single point in VASP, 4 runs (168 atoms): 1,689 to 2,091 s each on 16 vCPUs (AMD EPYC)."]}